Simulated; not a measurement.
{"formula": "MgTa2O6", "space_group": "Pbcn", "property": "point defect", "of": {"defect": "Mg on Ta's site"}, "method": {"name": "r²SCAN supercell at one k-point, searched from several starting structures in PBEsol, corrected for its size, and set against HSE06's band edges", "program": "VASP 6.6.1, with our DFT code for the band edges and the permittivity, and pydefect 0.10.1 for the correction"}, "notes": ["Charges from +3 to −3 were calculated, in a supercell of 144 atoms whose images lie 11.4 Å apart. There, at one mean-value k-point, away from Γ, VASP relaxed 34 defect structures with PBEsol, and then, with r²SCAN, the best at each charge that the defect held. A relaxation stops, often at its first step in the second functional, once it is predicted to gain under 4 meV more in the first or 8 meV in the second, and that gain is counted. One that runs out of steps may have up to 50 meV left. The size correction (after Kumagai and Oba) uses a static permittivity of 12 to 24 by axis.", "The band edges are HSE06's, by our DFT code, 5.8 eV apart. Aligned by the mean electrostatic potential, HSE06's valence-band top lies 0.75 eV below r²SCAN's, and its conduction-band bottom 0.36 eV above r²SCAN's, whose gap is 4.66 eV with the supercell's settings. These values leave out spin–orbit coupling, which narrows the ground state's gap by 0.03 eV. Unless it is said below, a deep level stays put while those edges move, so its depth changes by that edge's shift.", "Each charge's spin was chosen at a k-point that splits degenerate levels, and in PBEsol unless another came close there, so a higher one may be the true one. This Mg has no valence electron left to give once the defect's charge is −3, so at +1 the further holes are on the host's atoms. Only the nearest neighbours are listed, so longer bonds may be left out.", "The remaining notes are on the crystal's structure and ground state.", "In a wide-gap oxide of Ti, V, Nb, Ta, Mo or W, the gap in r²SCAN is typically 0 to 15% below the measured edge of absorption, by our tests."], "caution": "Some of these results are doubtful; see the notes after them.", "structure": {"cell": {"a": 14.19, "b": 5.713, "c": 5.038}, "sites": [["Mg", "4c", 0, 0.1606, 0.25], ["Ta", "8d", 0.1598, 0.3215, 0.7424], ["O", "8d", 0.0793, 0.1155, 0.5902], ["O", "8d", 0.0962, 0.3952, 0.0712], ["O", "8d", 0.2442, 0.3745, 0.4176]], "relaxed_in": "r²SCAN", "starting_structure": "a guess, made by putting other elements into another crystal's structure, and relaxing or resizing it with learned potentials"}, "values": {"stable_charges": null, "transition_levels": null, "formation_energy_with_fermi_level_at_valence_band_top_eV": null, "formation_energy_with_fermi_level_in_mid_gap_eV": null}, "ground_state": {"method": "r²SCAN", "program": "our DFT code", "energy_above_hull_meV_per_atom": 0, "magnetic_order": "none"}, "notes_on_the_results": {"notes": ["The defect's levels aren't settled, since at a charge of −1 a run didn't finish or didn't settle.", "The study goes on without counting those runs of the defect, so none of the numbers below is settled. As the Fermi level rises through the gap, the defect's charge goes from +2 to +1, then 0, then −1, then −2, then −3. (+2/+1) lies 1.47 eV above the valence-band top and 4.29 eV below the conduction-band bottom. (+1/0) lies 1.53 eV above the valence-band top and 4.23 eV below the conduction-band bottom. (0/−1) lies 1.67 eV above the valence-band top and 4.09 eV below the conduction-band bottom. (−1/−2) lies 1.69 eV above the valence-band top and 4.07 eV below the conduction-band bottom. (−2/−3) lies 2.90 eV above the valence-band top and 2.85 eV below the conduction-band bottom.", "At a charge of −3, it has 5 O at 2.02 to 2.16 Å, where Ta had 5 O at 1.81 to 2.05 Å. At a charge of −2, with one unpaired electron and 86% of the atoms' spin on one O, it has 6 O at 2.01 to 2.20 Å, where Ta had 6 O at 1.81 to 2.29 Å. At a charge of −1, with two unpaired electrons and 81% of the atoms' spin on two O, it has 6 O at 2.02 to 2.20 Å, where Ta had 6 O at 1.81 to 2.29 Å. At a charge of 0, with one unpaired electron and 89% of the atoms' spin on two O, it has 5 O at 1.90 to 2.21 Å, where Ta had 5 O at 1.81 to 2.05 Å (of which 1 O is now 2.60 Å away), and lies 0.7 Å off the site, and one O atom has moved 1.7 Å off its site, and two O have formed a bond of 1.34 Å. At a charge of +1, it has 4 O at 1.85 to 2.03 Å, where Ta had 5 O at 1.81 to 2.05 Å (of which 2 O are now 2.55 to 2.68 Å away), and lies 1.0 Å off the site, and one O atom has moved 1.7 Å off its site, and two O have formed a bond of 1.47 Å.", "Formation energy, not settled: 2.09 eV with the Fermi level in mid-gap (1.50 eV at the valence-band top and −6.52 eV at the conduction-band bottom), under the conditions of growth that favour the defect most, with chemical potentials, counted from the elements at 0 K, of −4.97 eV for Mg and −8.35 eV for Ta, in equilibrium with O₂ gas at 1000 K and 1 bar and solid Mg₄Ta₂O₉ from the Materials Project. Under the conditions that favour it least, it costs 5.62 eV more. Where the energy is below zero, the defect would form until it had moved the Fermi level.", "At a charge of −3 the defect can capture a hole from the valence-band top, which frees 2.90 eV. Its luminescence isn't settled, since its levels aren't, so these numbers are only for information. The atoms then move, by 7.3 amu^½ Å in mass-weighted distance, and give 1.70 eV to phonons, so the emission peaks at 1.20 eV. Of that relaxation, 0.24 eV is the correction for the cell's size, mostly for the ions' polarisation beyond it. The motion and its forces are only those within the cell. By the forces that set off that motion, the phonons' mean energy is 23 meV, and so the Huang–Rhys factor is 73. That makes the band 0.47 eV wide at half its height in the cold, and 0.72 eV at 300 K. The two states' parabolas cross 0.21 eV up, which is the classical barrier to capture without light. Any error in HSE06's gap passes into these energies.", "At a charge of −1 at least one starting structure didn't settle, or rearranged the whole cell, and is left out."], "on_the_method": {"known_error": "This sort of defect wasn't checked systematically, but donors' levels deeper than 0.1 eV were 0.4 eV from measured ones on average, and anion vacancies' 0.6 eV; formation energies were 0.5 eV off for Schottky and Frenkel pairs, nearly all in halides, and a like calculation of neutral oxygen vacancies was 0.8 eV off."}}, "run_times": {"this_property": ["Our DFT code, r²SCAN single point (36 atoms, 24 k-points): 12 s on 4 vCPUs (Intel Xeon).", "Our DFT code, HSE06 single point with band energies (36 atoms, 18 k-points, bands at 2 k-points): 74 s on 16 vCPUs (AMD EPYC).", "Our DFT code, r²SCAN single point with band energies (36 atoms, 50 k-points, bands at 4 k-points): 5 s on 16 vCPUs (AMD EPYC).", "Our DFT code, r²SCAN DFPT Γ-point phonons, permittivity and Born charges with their ground state (36 atoms, 24 k-points, further k-points of its own for the field's response): 77 s on 16 vCPUs (AMD EPYC).", "pydefect, finite-size charge corrections, 36 runs: 1 to 5 s each on 4 vCPUs, summing to 90 s.", "Its runs, timed or not, include those on the perfect crystal, and any on an element, but not those behind its hull of competing phases."]}}